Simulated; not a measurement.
{"material": "amorphous Ga₁₉Se₈₁", "nominal_atomic_percent": {"Ga": 19.0, "Se": 81.0}, "how_its_cells_were_made": "A learned potential (a NEP) cooled 6 melts of about 100 atoms (starting temperature 1200 K) at 0.7 K/ps, under 0.3 GPa, and another, PET-MAD, annealed them. VASP, in r²SCAN+rVV10 without spin, then relaxed each glass's atoms and volume at 0 K. The melts were cooled under a load, which was chosen to bring six trial glasses near their measured densities. So fast a quench leaves more disorder than a real glass has, and the composition may really crystallise or unmix.", "cell": "Number 5 of 6. One cell's values scatter about the glass's.", "atoms_in_the_cell": {"Ga": 20, "Se": 83}, "structure": {"method": "A learned potential's quench, last relaxed in r²SCAN+rVV10 by our DFT code.", "cubic_cell_side_angstrom": 14.354, "positions_angstrom": {"Ga": [[10.66, 13.97, 0.4], [2.87, 14.2, 13.19], [4.63, 0.38, 9.55], [9.06, 1.69, 3.64], [10.4, 2.72, 6.89], [12.9, 8.27, 6.27], [3.28, 5.13, 3.51], [2.5, 7.64, 6.1], [4.83, 1.92, 0.2], [9.91, 6.86, 1.81], [5.43, 0.84, 3.38], [13.48, 11.64, 4.85], [5.29, 8.37, 4.24], [10.49, 3.22, 10.68], [12.02, 0.29, 3.74], [7.85, 1.63, 8.67], [1.47, 10.93, 6.39], [14.21, 5.44, 4.39], [2.8, 3.07, 11.54], [7.01, 2.6, 11.58]], "Se": [[4.06, 8.78, 0.5], [8.97, 4.78, 1.06], [0.36, 6.57, 6.48], [13.03, 0.07, 10.89], [3.53, 0.75, 4.7], [2.12, 4.53, 9.73], [3.49, 13.99, 2.52], [8.74, 7.97, 3.61], [1.47, 13.18, 7.39], [9.44, 12.02, 10.05], [13.13, 12.14, 10.62], [6.14, 11.77, 5.45], [13.54, 7.29, 2.73], [9.19, 2.52, 12.73], [4.4, 12.57, 8.53], [9.32, 5.07, 9.71], [10.22, 1.43, 9.01], [12.98, 8.24, 12.55], [13.74, 8.23, 10.34], [2.25, 11.21, 11.42], [13.45, 10.44, 7.06], [4.2, 10.01, 11.28], [3.07, 6.85, 13.89], [12.4, 4.49, 13.33], [6.0, 2.91, 2.03], [1.61, 3.06, 7.94], [8.74, 4.32, 6.39], [7.86, 11.57, 13.89], [12.06, 4.45, 4.59], [14.18, 0.95, 4.54], [11.17, 11.2, 11.5], [6.56, 7.51, 11.46], [9.91, 8.5, 0.09], [10.26, 0.76, 5.53], [5.07, 3.48, 12.68], [12.79, 3.53, 11.17], [6.76, 7.06, 2.67], [6.7, 0.93, 6.76], [8.42, 3.96, 4.08], [9.66, 0.19, 12.63], [8.09, 5.6, 13.35], [11.97, 5.58, 2.06], [9.86, 6.97, 12.64], [5.39, 14.14, 13.48], [13.95, 6.22, 13.38], [6.85, 0.4, 10.57], [7.81, 8.43, 9.61], [2.95, 9.45, 7.48], [1.53, 3.46, 13.48], [10.21, 12.11, 7.9], [13.73, 0.6, 13.16], [4.65, 4.86, 1.55], [4.75, 6.34, 10.53], [5.83, 12.19, 0.47], [13.76, 2.37, 8.15], [5.8, 11.42, 9.98], [9.49, 10.34, 6.44], [7.23, 3.93, 9.51], [2.02, 12.05, 13.61], [11.63, 12.3, 3.56], [12.95, 13.23, 0.12], [2.43, 1.63, 0.54], [9.52, 11.94, 1.16], [6.2, 7.45, 6.31], [2.61, 0.73, 10.91], [1.21, 4.1, 3.06], [2.85, 7.28, 11.58], [12.15, 8.69, 4.0], [4.7, 1.84, 7.67], [12.4, 4.07, 7.09], [3.02, 7.57, 3.75], [1.24, 11.03, 4.04], [4.36, 6.05, 6.94], [8.42, 11.78, 4.92], [10.94, 1.55, 1.96], [6.19, 9.46, 8.38], [7.53, 0.08, 2.76], [5.15, 10.64, 3.65], [12.38, 6.58, 9.34], [11.08, 7.58, 7.65], [13.8, 13.75, 6.33], [4.37, 4.25, 5.46], [6.35, 8.46, 0.66]]}}, "density": {"method": "The volume that VASP's r²SCAN+rVV10 gave after the learned potential's quench.", "known_error": "It was about 4% under the measured density in 32 chalcogenide glasses and films.", "g_per_cm3": 4.46}, "thermal_conductivity": {"method": "Calculated by the harmonic theory of Allen and Feldman, in r²SCAN+rVV10 without spin, by our plane-wave PAW DFT code. That relaxed the cell's atoms again at its volume, to 0.003 eV/Å, and found its force constants by perturbation theory, at 420 eV and Γ. They were interpolated to 4×4×4 wavevectors, with the long-ranged forces of the Born charges. A mode's diffusivity sums its couplings to the others by the heat flux, and we gave that sum's delta function a Gaussian's standard deviation of 0.37 meV, which is four spacings of the lower half of the modes. The modes have Bose–Einstein statistics, and the structure is frozen at every temperature. Anharmonicity, the long free paths of sound waves, any electrons' heat and a film's interfaces are left out.", "known_error": "It usually reads low, and it failed its check on changes. For about 35 chalcogenide glasses and films at room temperature, it gave a median of about 0.75 of the measured value, and 0.6 to 1.15 for eight in ten. Most bulk selenides read about 0.7, as did Ge₂Sb₂Te₅, the best-measured film, while one laboratory's films and two Te-rich glasses mostly read high. It followed the changes among bulk Ge–Ga–Se glasses, but among like tellurides it did worse than assuming none. Other temperatures are unchecked, and many such glasses soften or crystallise below 600 K.", "at_300_k_w_per_m_k": 0.145, "along_x_y_and_z_at_300_k_w_per_m_k": [0.151, 0.13, 0.155], "by_temperature_w_per_m_k": {"100 K": 0.132, "150 K": 0.139, "200 K": 0.143, "250 K": 0.144, "300 K": 0.145, "400 K": 0.146, "500 K": 0.147, "600 K": 0.147}}, "dielectric_response": {"method": "Perturbation theory in r²SCAN+rVV10 by our DFT code, on one shifted k-point, with the ions' part from the harmonic modes at Γ. One soft mode can dominate that part in a cell.", "known_error": "These weren't checked against measurements, and defect levels in a quenched cell's gap can inflate them. In 99 chalcogenide cells the electronic constant was a median 6% above that of a method in VASP, and the static one 9%. In this cell, the program warned that the k-points may be too few for this response.", "electronic_dielectric_constant": 7.44, "static_dielectric_constant": 11.5, "mean_born_charges_e": {"Ga": 2.37, "Se": -0.57}}, "run_times": ["r²SCAN+rVV10 relaxation, perturbation theory with a field and Allen–Feldman sums in our DFT code (103 atoms): 4,543 s on 16 vCPUs (AMD EPYC)."]}